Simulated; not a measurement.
{"formula": "K3NpSb2Se6", "space_group": "C2/m", "property": "Mössbauer parameters", "of": {"nucleus": "237Np"}, "method": {"name": "r²SCAN+rVV10", "program": "dft", "known_error": "In our tests its isomer shifts missed 6 measured ones by 6 mm/s on average, of a range of 92."}, "notes": ["The parameters are for atoms at rest. They are calculated with harder PAW data than usual. Velocities are for the γ ray of 59.54 keV. The coupling is eQVzz, for the ground level's tabulated quadrupole moment Q of +3886 mb (Stone, IAEA, INDC(NDS)-0833, 2021).", "The isomer shift is against NpAl₂, from the density at the nucleus by a straight line that is fitted to the measured shifts of 6 sites. So few sites, of which only one is in a metal, make the known error itself unsure. The one of Np(VI) was missed by 16 mm/s when it was left out of the fit. We haven't compared this nucleus's calculated couplings with measured ones.", "Spin–orbit coupling is left out, which can move the gradients at and beside Np and Sb. In our tests it moved some heavy elements' by next to nothing, and Bi's in Bi₂Se₃ by over half.", "The gradients are those of the magnetic state, whose order, uneven filling of the orbitals or slight distortion can give a site a gradient or an asymmetry that the structure's symmetry forbids.", "The remaining notes are on the crystal's structure and ground state.", "A partly filled 5f shell has several states in r²SCAN, and a calculation can end in one that is up to 0.1 eV per atom above the lowest, with another gap and another ranking of the magnetic orders.", "The ground state's moments on neptunium are the spins alone, without the orbital moments that spin–orbit coupling brings. The real moments on neptunium, and their order, may be quite different, or they may vanish.", "r²SCAN puts the filled 5f levels of neptunium too high and the empty ones too low, so the real gap may be much wider than r²SCAN's.", "With spin–orbit coupling a gap in r²SCAN+rVV10 is usually too narrow, so it needn't be nearer the real one than the gap without.", "r²SCAN+rVV10 can choose the wrong magnetic order, or give one to a crystal that really has none."], "caution": "The crystal's structure or ground state is in some doubt; see the notes after the results.", "values": {"sites": {"Np": {"isomer_shift_mm_per_s": 22, "quadrupole_coupling_mm_per_s": null}}}, "structure": {"cell": {"a": 7.324, "b": 12.686, "c": 7.966, "beta": 107.85}, "sites": [["K", "2a", 0, 0, 0], ["K", "4g", 0, 0.3336, 0], ["Np", "2d", 0, 0.5, 0.5], ["Sb", "4h", 0, 0.1668, 0.5], ["Se", "4i", 0.2322, 0, 0.711], ["Se", "8j", 0.2394, 0.3309, 0.711]], "relaxed_in": "r²SCAN+rVV10", "starting_structure": "a calculated one from the Alexandria database"}, "ground_state": {"method": "r²SCAN+rVV10", "program": "dft", "energy_above_hull_meV_per_atom": 16, "magnetic_order": "antiferromagnetic"}, "notes_on_the_results": {"notes": ["At Np the calculation gives a quadrupole coupling eQVzz of +12.71 mm/s, from Vzz = +6.50 at 57° to its shortest bond (to Se) and η = 0, with Vzz in 10²¹ V/m².", "No quadrupole coupling is given as a value, since the f shell may be partly filled, and this calculation can't be relied on for which of its orbitals are filled.", "No hyperfine field is given, since at Np it usually comes mostly from the 5f electrons' orbital moment, which needs spin–orbit coupling.", "The remaining notes are on the crystal's structure and ground state.", "The ground state's band edges weren't searched for again with spin–orbit coupling, so its gap with that may be too wide."]}, "run_times": {"this_property": ["r²SCAN+rVV10 single point with electric field gradients (24 atoms, 60 k-points, spin-polarised, 800 eV cutoff): 17 min on 16 vCPUs (Intel Xeon)."]}}